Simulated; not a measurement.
{"formula": "Ta2MoZn", "space_group": "P4/mmm", "property": "relaxed structure and formation energy", "method": {"name": "r²SCAN", "program": "dft", "known_error": "On alloys and other crystals with few anions or none in our tests, it missed measured formation enthalpies by 0.05 eV per atom and volumes by 1.5% on average. Its competing phases and elements may have used any of our builds. Put on one zero, their energies agreed within 0.13 meV per atom in nine of ten, but about one magnetic run in fifty ended in another state."}, "notes": ["A learned potential took the relaxation's first steps, and DFT finished it. No distortion of lower symmetry was looked for, except any that an order of spins or orbitals brings, so the crystal may be unstable against one.", "The values with spin–orbit coupling rest on a further run, with no atom moved. All the others leave it out.", "The hull is built from a list of measured and predicted phases of these elements, in the same method. Most of those were relaxed by a learned potential and then loosely by DFT, which in a few left the potential's cell as it was.", "In our tests the cohesive energies of 22 transition metals missed by 0.4 eV per atom on average, and a compound carries its elements' errors in proportion.", "The states at the Fermi level are averaged over about 0.1 eV.", "The formation energy is relative to bcc Ta, bcc Mo and hcp Zn.", "Our list of phases has no other structure of this formula, so none was compared."], "values": {"formation_energy_eV_per_atom": -0.1, "energy_above_hull_meV_per_atom": 74, "cohesive_energy_eV_per_atom": 5.85, "band_gap_eV": 0.0, "states_at_fermi_level_per_eV_per_atom": 0.31, "unenhanced_sommerfeld_coefficient_mJ_per_K2_per_mol_of_atoms": 0.73, "density_g_per_cm3": 13.32, "volume_Å3_per_atom": 16.31, "magnetic_order": "none", "formation_energy_with_spin_orbit_eV_per_atom": -0.105, "band_gap_with_spin_orbit_eV": 0.0, "states_at_fermi_level_with_spin_orbit_per_eV_per_atom": 0.29, "dimensions_of_bonding": 3, "is_polar": false, "nearest_neighbours_Å": {"Ta–Mo": 2.76, "Ta–Zn": 2.78}, "neighbours": {"Ta": "4 Mo at 2.76 Å, 4 Zn at 2.78 Å and 6 Ta (1 at 3.01, 1 at 3.08 and 4 at 3.27 Å)", "Mo": "8 Ta at 2.76 Å, 2 Zn at 3.05 Å and 4 Mo at 3.27 Å", "Zn": "8 Ta at 2.78 Å, 2 Mo at 3.05 Å and 4 Zn at 3.27 Å"}, "lowest_mixture_of_other_formulas": [{"formula": "Ta6Zn7", "space_group": "R-3m", "share_of_atoms": 0.464, "formation_energy_eV_per_atom": -0.154, "structure_is_from": "the Materials Project"}, {"formula": "TaMo", "space_group": "Pm-3m", "share_of_atoms": 0.357, "formation_energy_eV_per_atom": -0.199, "structure_is_from": "OQMD"}, {"formula": "Ta3Mo2", "space_group": "R-3m", "share_of_atoms": 0.179, "formation_energy_eV_per_atom": -0.177, "structure_is_from": "Alexandria"}], "energy_above_that_mixture_meV_per_atom": 74}, "structure": {"cell": {"a": 3.273, "c": 6.092}, "sites": [["Ta", "2g", 0, 0, 0.2469], ["Mo", "1c", 0.5, 0.5, 0], ["Zn", "1d", 0.5, 0.5, 0.5]], "relaxed_in": "r²SCAN", "before_relaxation": {"source": "a calculated one from the Alexandria database", "space_group": "P4/mmm", "cell": {"a": 3.294, "c": 6.135}, "sites": [["Ta", "2g", 0, 0, 0.2459], ["Mo", "1c", 0.5, 0.5, 0], ["Zn", "1d", 0.5, 0.5, 0.5]]}}, "notes_on_the_results": {"notes": ["No lower state came from starting with parallel spins."]}, "run_times": {"relaxation_and_ground_state": ["The learned potential PET-MAD, first guess at the structure, which DFT may not use (4 atoms): 10 s on 4 vCPUs (AMD EPYC).", "r²SCAN single point, 4 runs (4 atoms): from 10 s (486 k-points, spin-polarised, light settings) to 13 s (128 k-points, spin-polarised) on 4 vCPUs (Intel Xeon), summing to 43 s.", "r²SCAN relaxation (4 atoms, 576 k-points, 5 steps): 11 s on 4 vCPUs (Intel Xeon).", "r²SCAN relaxation (4 atoms, 3,150 k-points, 5 steps): 14 s on 16 vCPUs (Intel Xeon).", "r²SCAN single point with band energies (4 atoms, 648 k-points, bands at 306 k-points): 17 s on 4 vCPUs (Intel Xeon).", "r²SCAN single point with density of states (4 atoms, 2,250 k-points): 30 s on 4 vCPUs (Intel Xeon).", "r²SCAN+SOC single point with density of states (4 atoms, 2,250 k-points): 20 s on 16 vCPUs (Intel Xeon).", "Together these used 16 vCPU-minutes."]}}